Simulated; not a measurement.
{"formula": "Sc2ZrZn5", "space_group": "I4/mmm", "property": "magnetic ground state among collinear orders", "method": {"name": "r²SCAN", "program": "dft", "known_error": "On metals with no moment on V to Ni or in an f shell in our tests, it told rightly whether a magnet has a net moment or is an antiferromagnet in 4 of 7, gave moments to 7 of 18 that have no magnetic order, and made weak magnets' moments several times too large. Its competing phases and elements may have used any of our builds. Put on one zero, their energies agreed within 0.13 meV per atom in nine of ten, but about one magnetic run in fifty ended in another state."}, "notes": ["The moments are spins alone, and a site's is that within a sphere whose radius is about 0.4 of its atom's shortest bond.", "The polarisation is averaged over about 0.1 eV."], "caution": "Some of these results are doubtful; see the notes after them.", "values": {"magnetic_order": "ferromagnetic", "kind_of_order_is_decided_in_this_method": true, "net_moment_μB_per_formula_unit": 0.52, "magnetisation_T": 0.044, "site_moments_μB": {"Sc": 0.16}, "spin_polarisation_at_fermi_level_percent": 46, "list_of_orders": [{"order": "parallel spins", "energy_meV_per_magnetic_atom": 0}, {"order": "no moments", "energy_meV_per_magnetic_atom": 6.4}]}, "structure": {"cell": {"a": 4.518, "c": 13.403}, "sites": [["Sc", "4e", 0, 0, 0.2602], ["Zr", "2a", 0, 0, 0], ["Zn", "2b", 0, 0, 0.5], ["Zn", "8g", 0, 0.5, 0.1188]], "relaxed_in": "r²SCAN", "starting_structure": "a calculated one from the Alexandria database"}, "ground_state": {"method": "r²SCAN", "program": "dft", "energy_above_hull_meV_per_atom": 76}, "notes_on_the_results": {"notes": ["By their coarse meshes of k-points, the list's energies can be several meV off.", "DFT often gives a metal weak moments that the real one lacks, so this one's may not be real.", "This is the lowest state found from nine collinear starts. The list's distances and energies, per Sc, are from rougher runs with fewer k-points, on the structure relaxed from parallel spins. With the two compared states relaxed and with the full k-points, the best other state lies 5.5 meV per Sc higher."]}}